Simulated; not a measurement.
{"formula": "MgCl2", "space_group": "P-3m1", "property": "lattice thermal conductivity", "of": {"temperature_K": 600}, "method": {"name": "the phonons' Boltzmann equation with three-phonon, four-phonon and isotope scattering, and wave-like tunnelling between branches, on forces from r²SCAN+rVV10", "program": "The DFT code, phono3py 4.13 and FourPhonon 1.3, with our own scripts for the force constants", "known_error": "In our test of r²SCAN+rVV10 near 300 K on 14 crystals of layers or chains, and none of molecules, it was typically a factor of 1.4 from the measured value, and mostly too high."}, "notes": ["The conductivity is a mean over directions, for the perfect lattice as it is at 0 K, whether or not that survives to this temperature.", "The force constants were fitted to the forces in 96 randomly displaced supercells, with Born charges found by perturbation theory with r²SCAN.", "Across weak bonds the value is the least sure: in three layered crystals, other random supercells moved it by 11 to 24%, and the ratio of the best direction to the worst by up to 37%.", "The strongest bonds set the cubic forces' share, which says little of a loosely held atom.", "The carriers' medians are weighted by the heat that each mode carries, and that of the free path needn't be the product of the other two. These medians follow whichever modes still carry the heat, so more scattering can raise them.", "The carriers' speed along a direction is only its part that way, and the figures that name no direction are of the mean.", "Branches are counted from the lowest at each wavevector.", "The phonons' mesh has 5,733 wavevectors, and a listed mode's share of the heat is that of all its equivalent wavevectors together. The modes nearest Γ also stand for the longer waves that the mesh misses, so their shares, and those of the lowest frequencies, depend on the mesh.", "Tunnelling between branches is in the conductivity, and is left out of the shares of the heat and of the medians.", "Wavevectors q are in the reciprocal axes of the conventional cell.", "The remaining notes are on the crystal's structure and ground state.", "The gap of a halide in r²SCAN+rVV10 is typically 25 to 35% too narrow, by our tests."], "caution": "Some of these results are doubtful; see the notes after them.", "values": {"conductivity_W_per_m_K": 3.5, "conductivity_by_axis_W_per_m_K": {"a": 4.9, "b": 4.9, "c": 0.7}, "isotopically_pure_conductivity_W_per_m_K": 3.5, "conductivity_in_100_nm_grains_W_per_m_K": 3.0, "conductivity_by_axis_within_one_100_nm_grain_W_per_m_K": {"a": 4.2, "b": 4.2, "c": 0.55}, "frequency_below_which_heat_is_carried_in_100_nm_grains_cm-1": {"50%": 95, "90%": 182}, "percent_of_heat_by_the_lowest_three_branches_in_100_nm_grains": 87, "lattice_thermal_diffusivity_mm2_per_s": 1.9, "isochoric_heat_capacity_MJ_per_m3_K": 1.83, "heat_carriers": {"median_free_path_nm": 7.1, "median_speed_km_per_s": 3.2, "median_lifetime_ps": 2.0, "percent_of_heat_capacity_that_carries_half_the_heat": 5.0}, "heat_carriers_along_the_best_direction": {"median_speed_km_per_s": 2.6, "median_lifetime_ps": 1.9, "percent_of_heat_capacity_that_carries_half_the_heat": 3.3}, "heat_carriers_along_the_worst_direction": {"median_speed_km_per_s": 1.8, "median_lifetime_ps": 7.9, "percent_of_heat_capacity_that_carries_half_the_heat": 0.24}, "frequency_below_which_heat_is_carried_cm-1": {"50%": 85, "90%": 176}, "percent_of_heat_by_frequency_cm-1": {"0 to 25": 7, "25 to 50": 22, "50 to 75": 14, "75 to 100": 15, "100 to 125": 14, "125 to 150": 12, "150 to 175": 6, "175 to 200": 4, "200 to 225": 2, "over 225": 5}, "percent_of_heat_by_branch": {"1": 22, "2": 33, "3": 33, "4": 3, "5": 3, "6": 0, "7 to 9": 4}, "modes_that_carry_the_most_heat": [{"branch": 3, "at": "q = (1/21, 0, 0)", "equivalent_wavevectors": 6, "frequency_cm-1": 29, "speed_km_per_s": 5.6, "lifetime_ps": 22, "percent_of_heat": 2.7}, {"branch": 3, "at": "q = (1/21, 0, 1/13)", "equivalent_wavevectors": 6, "frequency_cm-1": 29, "speed_km_per_s": 5.4, "lifetime_ps": 23, "percent_of_heat": 2.2}, {"branch": 2, "at": "q = (1/21, 0, 0)", "equivalent_wavevectors": 6, "frequency_cm-1": 18, "speed_km_per_s": 3.5, "lifetime_ps": 34, "percent_of_heat": 1.6}, {"branch": 2, "at": "q = (0, 1/21, 1/13)", "equivalent_wavevectors": 6, "frequency_cm-1": 18, "speed_km_per_s": 3.2, "lifetime_ps": 37, "percent_of_heat": 1.3}, {"branch": 3, "at": "q = (0, 1/21, 1/13)", "equivalent_wavevectors": 6, "frequency_cm-1": 30, "speed_km_per_s": 5.4, "lifetime_ps": 13, "percent_of_heat": 1.2}, {"branch": 3, "at": "q = (1/21, 1/21, 1/13)", "equivalent_wavevectors": 12, "frequency_cm-1": 50, "speed_km_per_s": 5.4, "lifetime_ps": 6.0, "percent_of_heat": 0.9}, {"branch": 3, "at": "q = (0, 0, 1/13)", "equivalent_wavevectors": 2, "frequency_cm-1": 14, "speed_km_per_s": 3.2, "lifetime_ps": 67, "percent_of_heat": 0.8}, {"branch": 3, "at": "q = (1/21, 1/21, 2/13)", "equivalent_wavevectors": 12, "frequency_cm-1": 52, "speed_km_per_s": 5.1, "lifetime_ps": 5.3, "percent_of_heat": 0.7}], "heat_capacity_weighted_anharmonic_linewidth_percent_of_frequency": 5.2, "cubic_forces_at_classical_thermal_displacements_percent_of_harmonic": 28, "four_phonon_percent_of_heat_carrying_phonons_scattering": 15, "tunnelling_percent_of_conductivity": 5}, "structure": {"cell": {"a": 3.622, "c": 5.83}, "sites": [["Mg", "1a", 0, 0, 0], ["Cl", "2d", "1/3", "2/3", 0.2347]], "relaxed_in": "r²SCAN+rVV10", "starting_structure": "a measured one from the Crystallography Open Database"}, "ground_state": {"method": "r²SCAN+rVV10", "program": "dft", "energy_above_hull_meV_per_atom": 0, "magnetic_order": "none"}, "notes_on_the_results": {"notes": ["The conductivity would be 19% higher without four-phonon scattering, and 7% lower in the relaxation-time approximation.", "Our own correction for the longest sound waves, which phono3py's mesh samples poorly, gives 5% of the conductivity.", "The grains' walls are taken to scatter every phonon. The conductivity in grains includes 0.18 W/(m K) of tunnelling, which was calculated again with the walls' scattering added to the modes' widths. The values by axis within one grain include tunnelling.", "Tunnelling isn't calculated again for the mean values without four-phonon scattering and with one isotope of each element, but is held at 0.18 W/(m K).", "By the fitted force constants, the lowest optical mode at Γ is 163 cm⁻¹, moving the atoms mostly perpendicular to c, with 100% of its kinetic energy on Cl; and the lowest mode of the waves that double the cell, at A, is 30 cm⁻¹, moving the atoms mostly perpendicular to c, with 74% of its kinetic energy on Cl and 26% on Mg. Under 40 cm⁻¹ the fit can be off by tens of cm⁻¹, and can hide a weak instability. A mode can be low because its atoms are heavy, so these shares needn't show which atom is held most loosely.", "At 600 K its phonons are strongly damped. Heat then also shifts their frequencies, which is left out, and can change the value by a third or more.", "A separate calculation of its harmonic spectrum, by frozen waves, found no imaginary mode at its own wavevectors."]}, "run_times": {"this_property": ["Drawing of randomly displaced supercells: 1 s on 4 vCPUs (AMD EPYC).", "r²SCAN+rVV10 single point, 92 runs: from 5 s (18 atoms, 2×2×2 k-mesh) to 18 s (30 atoms, 2×2×2 k-mesh) on 4 vCPUs (AMD EPYC), summing to 15 min.", "r²SCAN+rVV10 single point, 8 runs: from 3 s (27 atoms, 12 k-points) to 9 s (27 atoms, 20 k-points) on 16 vCPUs (AMD EPYC), summing to 50 s.", "r²SCAN DFPT permittivity and Born charges with their ground state (3 atoms, 196 k-points, further k-points of its own for the field's response): 12 s on 4 vCPUs (AMD EPYC).", "phono3py and FourPhonon, phonon Boltzmann transport with three-phonon scattering and randomly sampled four-phonon processes, after a fit of force constants to given forces (3 atoms, 5,733 three-phonon q-points): 6.0 min on 16 vCPUs (Intel Xeon).", "Together these used 2.8 vCPU-hours."]}}